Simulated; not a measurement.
{"material": "amorphous Hf₃₁Zr₂₉La₂₁Ti₁₉ oxide", "nominal_atomic_percent": {"Hf": 10.71, "La": 7.25, "O": 65.46, "Ti": 6.56, "Zr": 10.02}, "how_its_cells_were_made": "The learned potential PET-MAD-S 1.6 cooled 6 melts of about 100 atoms (starting temperature 4300 to 4500 K) at 94 to 99 K/ps, with its pressure corrected to DFT's, to 45% of their starting temperature, and then to 300 K in a few ps. VASP, in r²SCAN+rVV10 without spin, then relaxed each glass's atoms and volume at 0 K. Springs kept the hot anions from pairing. So fast a quench leaves more disorder than a real glass has, and the composition may really crystallise or unmix.", "cell": "Number 4 of 6. One cell's values scatter about the glass's.", "atoms_in_the_cell": {"Hf": 10, "La": 8, "O": 66, "Ti": 7, "Zr": 10}, "structure": {"method": "A learned potential's quench, last relaxed in r²SCAN+rVV10 by our DFT code.", "cubic_cell_side_angstrom": 11.133, "positions_angstrom": {"Hf": [[4.34, 3.74, 1.5], [4.41, 9.71, 9.47], [1.97, 9.23, 6.29], [6.81, 9.51, 1.32], [6.12, 1.33, 2.38], [9.92, 8.29, 1.29], [6.28, 4.49, 7.19], [3.6, 5.82, 9.62], [5.05, 7.1, 3.43], [2.93, 0.8, 0.84]], "La": [[3.89, 2.06, 5.49], [9.83, 2.78, 4.54], [6.79, 8.0, 6.38], [0.83, 4.21, 8.54], [6.72, 6.06, 0.69], [9.85, 0.57, 0.36], [1.34, 6.92, 3.81], [1.53, 8.55, 10.5]], "O": [[3.18, 10.12, 11.1], [10.93, 1.84, 8.75], [8.71, 9.63, 0.08], [7.3, 3.1, 8.29], [8.12, 8.09, 2.14], [4.75, 1.76, 0.84], [0.81, 1.12, 1.41], [7.87, 5.8, 7.45], [2.33, 1.82, 7.51], [5.58, 7.86, 1.66], [5.95, 9.31, 8.16], [10.28, 8.02, 3.41], [6.05, 9.9, 10.66], [8.27, 4.67, 4.73], [8.37, 5.1, 10.41], [5.98, 0.7, 6.76], [10.37, 0.13, 4.01], [2.4, 5.91, 7.93], [7.39, 7.6, 10.21], [1.79, 6.08, 10.56], [8.81, 1.45, 6.28], [2.24, 1.18, 10.04], [0.11, 10.37, 9.87], [2.54, 9.77, 8.25], [5.65, 8.74, 4.46], [3.0, 7.48, 5.75], [0.83, 7.49, 1.47], [3.05, 4.43, 5.7], [10.03, 3.74, 6.93], [10.57, 6.07, 8.12], [6.93, 6.05, 3.13], [5.5, 5.95, 5.5], [11.03, 9.93, 1.64], [10.04, 2.99, 1.9], [3.29, 10.55, 5.52], [11.0, 4.28, 10.78], [2.66, 0.1, 2.78], [0.99, 2.48, 3.78], [4.73, 5.04, 11.12], [4.75, 2.75, 3.35], [4.74, 0.71, 9.24], [0.29, 7.86, 5.98], [3.36, 8.16, 3.17], [5.53, 0.47, 4.23], [10.63, 5.43, 4.54], [1.14, 9.52, 4.25], [7.69, 0.23, 1.75], [1.15, 4.92, 2.14], [4.89, 2.88, 7.92], [8.97, 2.49, 10.43], [4.48, 5.24, 2.86], [8.69, 8.43, 8.09], [10.37, 7.36, 10.63], [0.34, 10.43, 6.73], [9.68, 5.89, 1.62], [4.93, 5.69, 8.03], [6.54, 3.6, 1.79], [7.84, 0.52, 8.86], [2.94, 3.79, 9.53], [8.21, 9.92, 5.42], [8.82, 7.37, 5.35], [3.82, 7.82, 9.8], [5.21, 10.57, 2.04], [7.56, 2.08, 3.82], [5.97, 3.28, 5.65], [2.55, 2.9, 1.26]], "Ti": [[0.49, 5.82, 0.74], [3.59, 5.88, 6.49], [9.36, 3.89, 0.3], [0.86, 2.96, 2.11], [3.4, 2.16, 8.93], [0.7, 10.89, 3.02], [6.17, 1.45, 8.34]], "Zr": [[4.1, 10.0, 3.72], [1.01, 0.24, 8.46], [9.73, 5.77, 6.34], [9.1, 2.2, 8.1], [10.19, 9.25, 5.14], [8.96, 6.71, 9.27], [6.38, 4.14, 3.86], [8.92, 6.38, 3.5], [7.65, 9.58, 9.34], [7.31, 0.54, 5.25]]}}, "density": {"method": "The volume that VASP's r²SCAN+rVV10 gave after the learned potential's quench.", "known_error": "It was 4% from the measured density (root mean square) in 45 oxide glasses and dense films.", "g_per_cm3": 6.26}, "thermal_conductivity": {"method": "Calculated by the harmonic theory of Allen and Feldman, in r²SCAN+rVV10 without spin, by our plane-wave PAW DFT code. That relaxed the cell's atoms again at its volume, to 0.003 eV/Å, and found its force constants by perturbation theory, at 500 eV and Γ. They were interpolated to 4×4×4 wavevectors, with the long-ranged forces of the Born charges. A mode's diffusivity sums its couplings to the others by the heat flux, and we gave that sum's delta function a Gaussian's standard deviation of 1.1 meV, which is four spacings of the lower half of the modes. The modes have Bose–Einstein statistics, and the structure is frozen at every temperature. Anharmonicity, the long free paths of sound waves, any electrons' heat and a film's interfaces are left out.", "known_error": "It usually reads low, and it failed its check on films. For about 55 bulk oxide glasses at room temperature, it gave a median 0.8 of the measured value, and 0.65 to 1.1 for eight in ten. About a quarter of those were measured as diffusivities, which we multiplied by our own heat capacities. For 19 oxide and nitride films the median was 0.8 too, but that range was 0.5 to 1.6, and it predicted the changes between one laboratory's films no better than assuming none. In–Zn and In–Ga–Zn oxides read 0.45 to 0.75, and no oxide of Hf or Zr could be checked. Other temperatures are nearly unchecked, and the cold values can be much lower still, as Si₃N₄'s was at 100 K.", "at_300_k_w_per_m_k": 0.759, "along_x_y_and_z_at_300_k_w_per_m_k": [0.735, 0.825, 0.718], "by_temperature_w_per_m_k": {"100 K": 0.369, "150 K": 0.515, "200 K": 0.624, "250 K": 0.703, "300 K": 0.759, "400 K": 0.829, "500 K": 0.867, "600 K": 0.89}}, "dielectric_response": {"method": "Perturbation theory in r²SCAN+rVV10 by our DFT code, on a shifted 2×2×2 mesh, with the ions' part from the harmonic modes at Γ. One soft mode can dominate that part in a cell.", "known_error": "These weren't themselves checked against measurements. In 356 oxide cells both constants were a median 2% above those of a method in VASP, whose static constant erred by about 25% against measured oxides. That one was 1.6 to 1.8 times too high for five of nine films with much La or Zr, and only 0.4 to 0.6 of the four highest measured constants, those of Nb₂O₅, SrTa₂O₆, LaLuO₃ and a bismuth borate.", "electronic_dielectric_constant": 4.35, "static_dielectric_constant": 22.5, "mean_born_charges_e": {"Hf": 5.06, "La": 4.25, "O": -2.51, "Ti": 4.36, "Zr": 5.03}}, "run_times": ["r²SCAN+rVV10 relaxation, perturbation theory with a field and Allen–Feldman sums in our DFT code (101 atoms): 766 s on 16 vCPUs (AMD EPYC)."]}